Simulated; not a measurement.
{"formula": "K3Li2AlF9", "space_group": "P-3m1", "property": "optical response and colour of a metal", "method": {"name": "r²SCAN", "program": "dft", "known_error": "In our tests on 21 metals, its reflectance near 633 nm missed the measured one by 4 percentage points in the median, but by 19 to 28 in copper, TiN and AuAl₂, and in an earlier test by 38 in VN."}, "notes": ["The spectrum is that of independent particles, without local fields or spin–orbit coupling. The free electrons' damping isn't calculated, but taken as 0.1 eV. The transitions between bands are smeared by 0.1 eV, and their lifetimes, which would smooth peaks and dips, are left out.", "A reflectance is a flat surface's at normal incidence, and the colour is that of its mirror reflection in daylight. They and ε are means over polarisations. The film is free-standing and has that mean ε, and the sunlight is AM1.5G. The sphere is far smaller than the wavelength, and a value for a range is a mean over photon energy.", "These are the figures of the magnetic order that is given, and can change much with that order. The plasma energy and colour can be far off if the moments are false.", "The lowest plasmon is taken as the first energy at which ε₁ rises through zero with an ε₂ under 2, or under 5 if that zero is sharp. The strongest peak of energy loss can lie far higher.", "The remaining notes are on the crystal's structure and ground state.", "r²SCAN can give a metal moments that are too large, or that the real one lacks, and can choose the wrong order."], "caution": "The crystal's structure or ground state is in some doubt; see the notes after the results.", "structure": {"cell": {"a": 5.474, "c": 6.961}, "sites": [["K", "1a", 0, 0, 0], ["K", "2d", "1/3", "2/3", 0.3251], ["Li", "2d", "1/3", "2/3", 0.808], ["Al", "1b", 0, 0, 0.5], ["F", "3e", 0.5, 0, 0], ["F", "6i", 0.1562, 0.8438, 0.6506]], "relaxed_in": "r²SCAN", "starting_structure": "a calculated one from the Alexandria database"}, "values": {"unscreened_plasma_energy_of_free_electrons_eV": 0.87, "least_unscreened_plasma_energy_over_polarisations_eV": 0.03, "polarisation_of_plasmon_and_onset": "across c", "lowest_plasmon_eV": 1.44, "interband_onset_eV": null, "width_of_clear_window_above_plasmon_eV": 10.41, "reflectance_percent": {"450 nm": 2, "550 nm": 1, "633 nm": 1, "650 nm": 1}, "permittivity_at_633_nm": {"ε1": 1.3, "ε2": 0.04}, "interband_ε2": {"0.5 eV": 7.6, "0.75 eV": 2.7, "1 eV": 0.78, "1.25 eV": 0.35, "1.5 eV": 0.18, "2 eV": 0.03, "3 eV": 0.0, "5 eV": 0.0}, "colour_CIELAB": {"L*": 11, "a*": 0, "b*": -6, "C*": 6}, "sunlight_absorbed_by_an_opaque_piece_percent": 85, "daylight_through_a_10_nm_film_percent": 100, "width_of_hyperbolic_range_eV": 0.59, "absorption_of_a_small_sphere_in_water_um2_per_um3": {"400 to 700 nm": 0.21, "700 to 1350 nm": 8.6}, "mean_interband_ε2_from_800_to_2500_nm": 1.7}, "ground_state": {"method": "r²SCAN", "program": "dft", "energy_above_hull_meV_per_atom": 26, "magnetic_order": "ferromagnetic", "kind_of_order_is_decided_in_this_method": false}, "notes_on_the_results": {"notes": ["The free electrons' plasma energy is 0.87 eV (1.1 across c and 0.0 along c). The plasmon is given for light polarised across c, where the crystal conducts best. That polarisation's ε₁ first rises through zero at 0.26 eV, but with an ε₂ of 23 that is too damped to count as a plasmon. The lowest zero that is sharp, or has little loss, is the plasmon at 1.44 eV. By axis, the lowest plasmons are: 1.44 eV (a zero at 0.26 eV is too damped) across c and none under 8 eV along c.", "For light polarised across c, the ε₂ of the transitions between bands is already over 1 at 0.3 eV, the lowest energy that is looked at, so no onset is given. But it falls under 1 higher up. Counting only energies below 5 eV, it stays there longest from 1.03 eV, and that stretch ends at 11.85 eV. It stays under 1 from the plasmon up to 11.85 eV, which is a clear window of 10.41 eV.", "At 633 nm, depending on the polarisation, it reflects 0% across c and 3% along c, a contrast of 3 points.", "Between 0.5 and 5 eV, a small sphere of it in water absorbs with its most prominent peak at 0.95 eV, where its cross-section for each volume is 35 μm² per μm³ and ε is −2.8 + 1.6i for the polarisation that absorbs most. The sphere's plasmon needs ε₁ near −3.5 and a small ε₂.", "From 0.70 eV to 1.29 eV the crystal is hyperbolic: ε₁ is negative for one polarisation and positive for another, and in both larger in size than ε₂. The loss matters least at 1.00 eV, where ε is −2.3 + 1.2i across c and 1.9 + 0.11i along c. Its lower end is set by the negative ε₁, and just beyond it ε is −5.4 + 5.5i across c. Its upper end is set by the negative ε₁, and just beyond it ε is −0.47 + 0.47i across c.", "The remaining notes are on the crystal's structure and ground state.", "The magnetic order is undecided, since the lowest states are too close to rank with confidence.", "The ground state's Fermi level lies about 0.2 eV below a gap of about 8.6 eV, with 1 hole between them for every 15 atoms. The crystal's carriers and moments are those of holes in its anions' p bands. A functional without exact exchange spreads such holes too far, and so can a hybrid on the same symmetric structure. A real crystal would probably trap them, on single anions or in bonds between two, and not be a magnetic metal."]}, "run_times": {"this_property": ["r²SCAN single point with independent-particle optics (15 atoms, 486 k-points, 109 bands, k·p interpolation between the k-points, spin-polarised): 34 s on 16 vCPUs (Intel Xeon)."]}}